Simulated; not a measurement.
{"film": "amorphous In–Ga–Zn oxide (In:Ga:Zn = 3:1:1)", "defect": "one H in an oxygen vacancy", "method": "Plane-wave PAW DFT in VASP 6.6.1, with the potentials In_d, Ga_d_GW, Zn, O and H, at 450 eV, in a periodic amorphous cell of about 72 metal atoms, made self-consistent at the one k-point (¼, ¼, ¼). Each run begins with a rough one in PBEsol, which in a charged cell gives a BRMIX warning, as it starts from neutral atoms. Every run is a single point at a structure that r²SCAN relaxed in our DFT code, in a cell that a learned potential had quenched. A defect's structure is a minimum from a search about one site. It needn't be the lowest there, nor its charge the stable one. The cell has one defect for about 100 O, and a uniform background cancels any charge. Its O are matched to the perfect film's by the least movement, which also names any vacant site, and a distance from the defect is from the nearest of that site and its H. r²SCAN and LAK are meta-GGAs, and HSE06 is a screened hybrid. A quadrupole coupling, as NMR sees it, is C_Q = eQV_zz/h, where V_zz is the largest principal value in size of the electric field gradient at the nucleus, with the atoms at rest and no spin. η is that tensor's asymmetry, from 0 to 1, and near 1 the sign of C_Q means little. Q is 2.85783 for ²H, −25.58 for ¹⁷O, 772 for ¹¹⁵In, 107 for ⁷¹Ga and 122 for ⁶⁷Zn, in mb (Pyykkö, Mol. Phys. 116, 1328, 2018), the last good to 8%. The cores are frozen, so their polarisation is left out. The atoms described are any H, any hydroxyl's O, the nearest metal to any H on metal and, where electrons are trapped, the nearby metal or pair of metals whose spheres gain most s electrons in r²SCAN. Beside an H, those must also match the metals that hold the electrons in our DFT code. If that leaves no O or no metal, the most changed one is added, which is that within 4 Å whose 1s level the defect moves most, up or down. In, Ga and Zn count as bonded to O within 2.65, 2.35 and 2.5 Å, and to H within 2.45, 2.2 and 2.25, and H to O within 1.3.", "film's_making": "The film is modelled by 8 cubic, periodic and stoichiometric cells of 168 atoms, with no surface and no hydrogen of their own. A learned potential cooled each from a melt, at 10 K/ps from 1,900 to 700 K, at no pressure. r²SCAN relaxed the cells to zero pressure, though a cube keeps a shear stress of about 1 GPa, and aged them: it put a vacancy (neutral, and +2) or a proton at each O, or a hydride beside each metal atom, relaxed, undid that and relaxed again, and kept any form that was over 0.04 eV lower with no O–O or metal–metal bond. A wider search can still find lower ones. A sputtered or ALD film isn't made so, and its structure may differ.", "known_errors": "Against PySCF's r²SCAN with all electrons in 11 small molecules, the gradients at In, Ga and Zn were on average 10 to 12% too small with the usual potentials, and 2 to 4% with semicore ones, which free the next s and p shells. With either they were about 4% too small at O, and 3% too large at H. In four cells of amorphous InGaZnO₄, semicore potentials raised In's by 10%, Ga's by 9% and Zn's by 4%. No value here is corrected for that. In five defects' cells with the usual potentials, a cutoff of 600 eV or four k-points moved an element's in r²SCAN by under 1% on average. No larger cell was tried, and no second code has repeated a film.", "lab_check": "Against seven measured couplings of Zn, Ga and O in crystalline oxides and hydroxides, r²SCAN's median miss was 20%, which misses our bar of 15%, LAK's 20% and HSE06's 18%. r²SCAN's were 20 to 26% too small at three Ga, 43% at the one Zn, and up to 17% too large at three O. With semicore potentials, which we tried afterwards, its median miss was 18%. We found none at In or H, or in a film.", "series": "Quadrupole couplings: single H atoms in oxygen vacancies in amorphous In–Ga–Zn oxide (In:Ga:Zn = 3:1:1)", "cell": {"name": "cell 4, site 114", "atoms_with_no_defect": "In42 Ga14 Zn14 O98", "side_Å": 13.01, "film's_density_g/cm³": 6.27}, "charge": "+1", "hydrogen_is": "H on metal", "metals_about_the_vacant_site_in_the_perfect_film": "In2Zn", "atoms_within_4_Å_of_the_defect_or_described_below,_by_their_numbers_in_this_cell,_xyz_in_Å": "the vacant site: 0.08 -0.11 0.24; H 167: 0.00 0.00 0.00; In 5: 1.25 -0.82 -1.09; In 25: -1.82 0.92 0.13; O 81: -1.62 0.07 2.13; O 70: -1.50 1.60 -1.81; O 130: 1.46 0.69 -2.47; Zn 66: -0.79 -1.46 2.76; O 88: 1.58 -2.73 -0.20; O 129: -1.59 -2.57 -0.59; Ga 46: -0.12 -3.32 0.12; O 117: 0.36 -1.86 -2.67; O 126: 3.28 -0.55 -0.36; O 120: 2.72 0.68 2.22; O 156: -1.77 2.62 1.42; In 18: 1.69 2.62 -1.70; O 72: -0.41 -3.19 1.97; Zn 58: -1.55 -2.11 -2.53; O 83: 1.20 3.44 0.12; In 28: -0.97 1.71 3.25; O 109: -3.71 0.05 0.05; Zn 61: -0.15 1.15 -3.57; O 71: 0.96 -1.40 3.75", "about_this_form": ["The film doesn't go back once this defect is undone, so its changes include a lasting rearrangement."], "nuclei": [{"nucleus": "²H of atom 167", "is": "an H on metal", "neighbours_(and_how_many_O_each_metal_has)": "In at 1.85 Å (4 O), In at 2.04 Å (4 O); nearest O at 2.68 and 2.85 Å", "C_Q_MHz": {"r²SCAN": 0.061, "LAK": 0.063, "HSE06": 0.062}, "η": {"r²SCAN": 0.08, "LAK": 0.08, "HSE06": 0.08}}, {"nucleus": "¹⁷O of atom 81", "is": "the most changed O within 4 Å", "neighbours_(and_how_many_O_each_metal_has)": "Zn at 1.85 Å (4 O), In at 2.09 Å (5 O), In at 2.19 Å (4 O), Zn at 2.42 Å (4 O)", "from_the_defect_Å": 2.55, "in_the_perfect_film": "Zn at 1.94 Å (4 O), In at 2.07 Å (5 O), Zn at 2.12 Å (4 O), In at 2.36 Å (5 O)", "moved_from_there_Å": 0.25, "in_the_perfect_film_in_r²SCAN": {"C_Q_MHz": -4.78, "η": 0.5}, "C_Q_MHz": {"r²SCAN": 4.06, "LAK": 3.75, "HSE06": 4.24}, "η": {"r²SCAN": 0.76, "LAK": 0.82, "HSE06": 0.76}}, {"nucleus": "¹¹⁵In of atom 5", "is": "the nearest metal to an H on metal", "neighbours": "O at 2.06, 2.10, 2.13 and 2.17 Å; H at 1.85 Å; nearest metal Ga at 3.10 Å", "from_the_defect_Å": 1.85, "in_the_perfect_film": "O at 2.06, 2.06, 2.11, 2.16 and 2.17 Å; nearest metal Ga at 3.13 Å", "moved_from_there_Å": 0.16, "in_the_perfect_film_in_r²SCAN": {"C_Q_MHz": 132, "η": 0.42}, "C_Q_MHz": {"r²SCAN": 131, "LAK": 128, "HSE06": 137}, "η": {"r²SCAN": 0.82, "LAK": 0.84, "HSE06": 0.8}}], "other_atoms_within_4_Å": {"columns": "the atom (and its neighbours), its distance from the defect in Å, C_Q in MHz in the perfect film in r²SCAN, the same here in r²SCAN, LAK and HSE06, and η here in r²SCAN", "rows": ["In 25 (4 O and 1 H, was 5 O) 2.04 124 227 224 242 0.68", "O 70 (In3Zn) 2.85 2.40 3.03 2.89 3.13 0.85", "O 130 (In3Zn) 2.95 -1.30 1.23 1.26 1.21 0.83", "Zn 66 (4 O) 2.98 -18.1 -23.8 -23.9 -24.9 0.55", "O 88 (In2Ga) 3.05 3.55 4.05 3.67 4.32 0.84", "O 129 (GaZn2) 3.08 4.50 -4.14 -3.96 -4.29 0.98", "Ga 46 (4 O) 3.22 -17.8 -18.4 -18.6 -19.5 0.27", "O 117 (In2Zn) 3.27 5.05 5.05 4.71 5.31 0.49", "O 126 (In4) 3.29 1.98 1.76 1.61 1.86 0.11", "O 120 (In2Ga) 3.40 4.79 4.65 4.31 4.84 0.88", "O 156 (In2Zn2) 3.47 2.42 2.44 2.32 2.55 0.45", "In 18 (5 O) 3.55 328 313 307 329 0.55", "O 72 (InGaZn2) 3.56 -1.67 1.95 1.79 2.09 0.56", "Zn 58 (4 O) 3.64 21.0 20.5 20.9 -21.5 0.99", "O 83 (In2Zn) 3.64 4.79 4.45 4.01 4.75 0.73", "In 28 (5 O) 3.66 -286 -269 -265 -287 0.31", "O 109 (In2Zn) 3.71 4.17 4.41 4.09 4.63 0.57", "Zn 61 (5 O) 3.75 -25.7 -26.9 -27.3 -28.1 0.50", "O 71 (In2GaZn) 3.84 -3.16 -3.75 -3.61 -3.87 0.57"]}, "run_times": ["r²SCAN ground state, with core levels and field gradients, in VASP, 2 runs (168 atoms): 601 to 842 s each on 16 vCPUs (AMD EPYC, Intel Xeon).", "LAK ground state, with core levels and field gradients, in VASP (168 atoms): 589 s on 16 vCPUs (AMD EPYC).", "HSE06 ground state, with core levels and field gradients, in VASP (168 atoms): 3,621 s on 16 vCPUs (AMD EPYC)."]}